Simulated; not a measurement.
{"formula": "CaReBr6", "space_group": "R-3", "property": "magnetic ground state among collinear orders", "method": {"name": "r²SCAN+rVV10", "program": "dft", "known_error": "On insulators without a U in our tests, it told rightly whether a magnet has a net moment or is an antiferromagnet in 124 of 135, missed measured ordered moments by 0.4 μB on average, and gave an order to 9 of 22 that really have none. Its competing phases and elements may have used any of our builds. Put on one zero, their energies agreed within 0.13 meV per atom in nine of ten, but about one magnetic run in fifty ended in another state."}, "notes": ["The moments are spins alone, and a site's is that within a sphere whose radius is about 0.4 of its atom's shortest bond. That holds only a third to three quarters of a 4d or 5d ion's spin.", "The values with spin–orbit coupling rest on a further run, with no atom moved and the spins started along c. All the others leave it out.", "Without a U, the gap in r²SCAN+rVV10 of a compound with moments on an open d shell can be several times too narrow.", "With spin–orbit coupling a gap in r²SCAN+rVV10 is usually too narrow, so it needn't be nearer the real one than the gap without.", "The magnetic orders were compared without spin–orbit coupling, which is strong on Re, and can change which is lowest."], "caution": "Some of these results are doubtful; see the notes after them.", "structure": {"cell": {"a": 6.622, "c": 18.353}, "sites": [["Ca", "3a", 0, 0, 0], ["Re", "3b", 0, 0, 0.5], ["Br", "18f", 0.0254, 0.3241, 0.4218]], "relaxed_in": "r²SCAN+rVV10", "starting_structure": "a calculated one from the Alexandria database"}, "values": {"magnetic_order": "antiferromagnetic", "kind_of_order_is_decided_in_this_method": true, "net_moment_μB_per_formula_unit": 0.0, "site_moments_μB": {"Re": [1.93, -1.93], "Br": [0.04, -0.04]}, "with_spin_orbit": {"sizes_of_spin_moments_μB": {"Re": 1.88}}, "without_it_on_the_same_k_points": {"sizes_of_spin_moments_μB": {"Re": 1.93}}, "list_of_orders": [{"order": "the ground state's order (spins opposed in 2/3 of the Re–Re pairs at 6.62 Å and 2/3 at 7.21 Å)", "energy_meV_per_magnetic_atom": -14.1}, {"order": "spins opposed in 2/3 of the Re–Re pairs at 6.62 Å and 1/3 at 7.21 Å", "energy_meV_per_magnetic_atom": -11.5}, {"order": "spins opposed in none of the Re–Re pairs at 6.62 Å and all at 7.21 Å", "energy_meV_per_magnetic_atom": -9.8}, {"order": "parallel spins", "energy_meV_per_magnetic_atom": 0}]}, "ground_state": {"method": "r²SCAN+rVV10", "program": "dft", "energy_above_hull_meV_per_atom": 38}, "notes_on_the_results": {"notes": ["By their coarse meshes of k-points, the list's energies can be several meV off.", "Spins are opposed in 2/3 of the Re–Re pairs at 6.62 Å and in 2/3 at 7.21 Å. The spins form alternating (012) layers, 4.9 Å apart. With its spins parallel, the net moment is 3.00 μB per formula unit, which counts the spin outside the spheres too.", "This is the lowest state found from five collinear starts. The list's distances and energies, per Re, are from rougher runs with fewer k-points, on the structure relaxed from parallel spins. With the full k-points, and relaxed only where that promised a gain, this state lies 13.9 meV per Re below parallel spins. Relaxing this order promised next to no gain, so its structure is the one to which the parallel start relaxed. The list leaves out the state without moments, which lies at +1211."]}}